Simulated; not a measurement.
{"formula": "Ti4C3O", "space_group": "Cmmm", "property": "vacancy", "of": {"defect": "O vacancy", "charge": 0}, "method": {"name": "r²SCAN supercell, relaxed in a fixed cell", "program": "dft", "known_error": "In 25 pure metals the vacancy's energy was 0.3 eV from the measured one on average and up to 1.1 eV off, and O's in twelve oxides 0.8 eV and up to 1.9; no alloy or metallic compound was checked, and of magnetic compounds only two oxides, whose O vacancies were 0.3 and 0.9 eV too high."}, "notes": ["It is in a supercell of 96 atoms that repeats every 10.6 Å.", "In the compound the chemical potential of O is at most its element's, and wherever it is lower, the vacancy costs less by as much."], "values": {"formation_energy_with_its_atom_put_in_its_element_eV": 5.17, "the_same_with_no_atom_moved_eV": 5.32, "element_as": "O₂ molecules", "change_of_net_moment_muB": 0.0}, "structure": {"cell": {"a": 6.119, "b": 8.616, "c": 3.04}, "sites": [["Ti", "4g", 0.2623, 0, 0], ["Ti", "4j", 0, 0.2527, 0.5], ["C", "2c", 0.5, 0, 0.5], ["C", "4e", 0.25, 0.25, 0], ["O", "2d", 0, 0, 0.5]], "relaxed_in": "r²SCAN", "starting_structure": "a calculated one from the Alexandria database"}, "ground_state": {"method": "r²SCAN", "program": "dft", "energy_above_hull_meV_per_atom": 6, "magnetic_order": "none"}, "notes_on_the_results": {"notes": ["Relaxing moves the nearest atoms: 6 Ti by 0.04 Å outwards.", "A learned potential (PET-OMat) gave DFT its first guess, and found no other low minimum by pushing the atoms around this vacancy."]}, "run_times": {"this_property": ["The learned potential PET-OMat, relaxations of a supercell with a vacancy (95 atoms, 1 defect position): 30 s on 16 vCPUs (AMD EPYC).", "r²SCAN relaxation in a fixed cell, 2 runs (3×3×3 k-mesh, 4 steps): 25 s (96 atoms) and 48 s (95 atoms) on 16 vCPUs (Intel Xeon).", "r²SCAN single point, 5 runs: from 9 s (8 atoms, 2,304 k-points) to 96 s (95 atoms, 192 k-points) on 16 vCPUs (Intel Xeon), summing to 4.8 min.", "r²SCAN single point (8 atoms, 324 k-points): 9 s on 4 vCPUs (Intel Xeon).", "Together these used 1.7 vCPU-hours.", "Its runs, timed or not, include those on the perfect crystal, but not any shared ones behind its element's energy."]}}